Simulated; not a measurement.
{"formula": "YNi3Ga2", "space_group": "P6/mmm", "property": "relaxed structure and formation energy", "method": {"name": "r²SCAN", "program": "dft", "known_error": "On alloys and other crystals with few anions or none in our tests, it missed measured formation enthalpies by 0.05 eV per atom and volumes by 1.5% on average. Its competing phases and elements may have used one too. Put on one zero, their energies agreed within 0.13 meV per atom in nine of ten, but about one magnetic run in fifty ended in another state."}, "notes": ["The hull is built from a list of measured and predicted phases of these elements, in the same method. Most of those were relaxed by a learned potential and then loosely by DFT, which in a few left the potential's cell as it was.", "In our tests the cohesive energies of 22 transition metals missed by 0.4 eV per atom on average, and a compound carries its elements' errors in proportion.", "The states at the Fermi level are averaged over about 0.1 eV.", "A label such as Y1 counts that element's sites, in the structure's order.", "A real form can lie above another if it is made at high pressure or temperature. DFT can also misrank two forms, as r²SCAN puts rutile above anatase, and hcp Co above bcc."], "values": {"formation_energy_eV_per_atom": -0.553, "energy_above_hull_meV_per_atom": 14, "cohesive_energy_eV_per_atom": 4.51, "band_gap_eV": 0.0, "states_at_fermi_level_per_eV_per_atom": 0.47, "unenhanced_sommerfeld_coefficient_mJ_per_K2_per_mol_of_atoms": 1.12, "density_g_per_cm3": 7.63, "volume_Å3_per_atom": 14.67, "magnetic_order": "none", "dimensions_of_bonding": 3, "is_polar": false, "nearest_neighbours_Å": {"Ni–Ga": 2.42, "Ni–Ni": 2.47, "Y–Ni": 2.76, "Y–Ga": 3.04}, "neighbours": {"Y1": "6 Ni at 2.76 Å and 12 Ga at 3.41 Å", "Y2": "6 Ga at 3.04 Å and 12 Ni (6 at 3.05 and 6 at 3.21 Å)", "Ni1": "4 Ni at 2.47 Å, 4 Ga at 2.54 Å and 4 Y at 3.21 Å", "Ni2": "4 Ga at 2.42 Å, 4 Ni (2 at 2.47 and 2 at 2.76 Å) and 3 Y (1 at 2.76 and 2 at 3.05 Å)", "Ga": "6 Ni (4 at 2.42 and 2 at 2.54 Å), 2 Ga at 2.80 Å and 4 Y (2 at 3.04 and 2 at 3.41 Å) [1 more Ga at 3.26 Å]"}, "shortest_distances_of_other_pairs_Å": {"Y–Y": 3.88}, "lowest_mixture_of_other_formulas": [{"formula": "Y2Ni5Ga5", "space_group": "Pm", "share_of_atoms": 0.667, "formation_energy_eV_per_atom": -0.579, "structure_is_by_analogy": true}, {"formula": "YNi4Ga", "space_group": "Cmmm", "share_of_atoms": 0.333, "formation_energy_eV_per_atom": -0.466, "structure_is_by_analogy": true}], "energy_above_that_mixture_meV_per_atom": -11}, "measured": ["Measured at an unlisted temperature: a = 8.700 Å and c = 4.115 Å (Fremy et al., Journal of the Less-Common Metals 106, 251, 1985; COD 1523637). The relaxed volume is 2.1% smaller. In the measured cell, the relaxed fractional coordinates put every atom within 0.24 Å of its measured place.", "Measured: volume 14.99 Å³/atom (diffraction)."], "structure": {"cell": {"a": 8.864, "c": 3.88}, "sites": [["Y", "1a", 0, 0, 0], ["Y", "2d", "1/3", "2/3", 0.5], ["Ni", "3f", 0.5, 0, 0], ["Ni", "6l", 0.1796, 0.3592, 0], ["Ga", "6k", 0.3159, 0, 0.5]], "relaxed_in": "r²SCAN", "before_relaxation": {"source": "a measured one from the Crystallography Open Database", "space_group": "P6/mmm", "cell": {"a": 8.7, "c": 4.115}, "sites": [["Y", "1a", 0, 0, 0], ["Y", "2d", "1/3", "2/3", 0.5], ["Ni", "3f", 0.5, 0, 0], ["Ni", "6l", 0.1811, 0.3622, 0], ["Ga", "6k", 0.2886, 0, 0.5]]}}, "notes_on_the_results": {"notes": ["DFT reaches this structure both by itself and after a learned potential has taken the relaxation's first steps. No distortion of lower symmetry was looked for, except any that an order of spins or orbitals brings, so the crystal may be unstable against one.", "The formation energy is relative to hcp Y (ferromagnetic in r²SCAN, unlike the real metal; the moments lower it by about 40 meV per atom), ferromagnetic fcc Ni and α-Ga.", "The crystal lies 14 meV per atom above another structure of this formula, one built by analogy with a form of TbNi₃Ga₂, in space group P-62m. That structure has a formation energy of −0.566 eV per atom and 14.8 Å³ per atom, and is listed with 18 atoms in its primitive cell. On its own mesh of k-points, that structure's gap is zero in r²SCAN.", "The relaxed crystal is itself among the listed phases, one from the Materials Project, and the Materials Project or the COD lists a sample in its space group.", "No lower state came from starting with parallel spins."]}, "run_times": {"relaxation_and_ground_state": ["r²SCAN single point, 5 runs (18 atoms): from 10 s (144 k-points, light settings) to 26 s (144 k-points, spin-polarised, light settings) on 4 vCPUs (AMD EPYC), summing to 1.7 min.", "r²SCAN single point (18 atoms, 468 k-points): 12 s on 16 vCPUs (AMD EPYC).", "r²SCAN relaxation (18 atoms, 250 k-points, 5 steps): 14 s on 16 vCPUs (AMD EPYC).", "r²SCAN relaxation (18 atoms, 63 k-points, 5 steps): 15 s on 4 vCPUs (AMD EPYC).", "r²SCAN single point with band energies (18 atoms, 250 k-points, bands at 108 k-points): 10 s on 16 vCPUs (AMD EPYC).", "Together these used 17 vCPU-minutes."]}}